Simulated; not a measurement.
{"formula": "SrRh6Sn6", "space_group": "Immm", "property": "Bader charges", "method": {"name": "r²SCAN, with Bader's analysis of the density", "program": "our DFT code", "known_error": "In our tests on over 100 crystals, our DFT code's and VASP's mean charges of an element differed by 0.01 e in the median, and by about 0.3 e at most, in perchlorates, where our DFT code's match a calculation with all the electrons."}, "notes": ["Sites are numbered by element in the order of the structure's list, and are given only where an element's atoms differ by 0.05 e or more.", "A Bader charge is not an oxidation state: in a salt it's usually smaller, and in an alloy it also counts how the atoms share the space.", "Our own script averages the atoms' charges, and gives any maximum of the density on a bond between two like atoms of a non-metal or metalloid to those atoms.", "Electrons between the atoms, as in an electride, count as an atom's unless the density has a maximum there.", "The values leave out spin–orbit coupling."], "structure": {"cell": {"a": 5.671, "b": 8.726, "c": 9.806}, "sites": [["Sr", "2a", 0, 0, 0], ["Rh", "4h", 0, 0.2482, 0.5], ["Rh", "8k", 0.25, 0.25, 0.25], ["Sn", "4g", 0, 0.3398, 0], ["Sn", "4i", 0, 0, 0.3366], ["Sn", "4j", 0.5, 0, 0.1705]], "relaxed_in": "r²SCAN", "starting_structure": "a calculated one from the Alexandria database"}, "values": {"mean_charges_e": {"Sr": 1.31, "Rh": -0.63, "Sn": 0.41}, "charges_of_unlike_sites_e": {"Sn1": 0.28, "Sn2": 0.55, "Sn3": 0.4}, "mean_basin_volumes_Å3": {"Sr": 16.8, "Rh": 18.3, "Sn": 19.3}}, "ground_state": {"method": "r²SCAN", "program": "our DFT code", "energy_above_hull_meV_per_atom": 38, "magnetic_order": "none"}, "run_times": {"this_property": ["Our DFT code, r²SCAN single point with Bader charges (13 atoms, 360 k-points): 13 s on 16 vCPUs (Intel Xeon)."]}}